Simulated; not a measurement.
{"formula": "Cu2ZnGeS4", "space_group": "Pmn2_1", "property": "point defect", "of": {"defect": "Zn vacancy"}, "method": {"name": "r²SCAN supercell at one k-point, searched from several starting structures in PBEsol, corrected for its size, and set against HSE06's band edges", "program": "VASP 6.6.1, with our DFT code for the band edges and the permittivity, and pydefect 0.10.1 for the correction", "known_error": "This sort of defect wasn't checked systematically, but donors' levels deeper than 0.1 eV were 0.4 eV from measured ones on average, and anion vacancies' 0.6 eV; formation energies were 0.5 eV off for Schottky and Frenkel pairs, nearly all in halides, and a like calculation of neutral oxygen vacancies was 0.8 eV off."}, "notes": ["Charges from +2 to −2 were calculated, in a supercell of 64 atoms whose images lie 11.6 Å apart. There, at one mean-value k-point, away from Γ, VASP relaxed 21 defect structures with PBEsol, and then, with r²SCAN, the best at each charge that the defect held. A relaxation stops, often at its first step in the second functional, once it is predicted to gain under 4 meV more in the first or 8 meV in the second, and that gain is counted. One that runs out of steps may have up to 50 meV left. The size correction (after Kumagai and Oba) uses a static permittivity of 9.3 to 10.2 by axis.", "At a charge of 0 or above, the vacancy's holes can bond the anions around it in many ways. So further starting structures brought those anions together, or moved one towards the empty site. The most promising new structures, if any, were also relaxed in r²SCAN, and count where it finds them clearly lower. A still lower one isn't ruled out.", "The remaining notes are on the crystal's structure and ground state.", "A real form can lie above another if it is made at high pressure or temperature. DFT can also misrank two forms, as r²SCAN puts rutile above anatase, and hcp Co above bcc.", "r²SCAN puts Cu's and Ag's filled d levels too high, so such a compound's gap is typically 0.6 to 1.1 eV too narrow, and can close."], "caution": "Some of these results are doubtful; see the notes after them.", "values": {"host_band_gap_eV": 1.77, "stable_charges": [-1, -2], "further_charges_may_be_stable": true, "transition_levels": [{"charges": "-1/-2", "above_valence_band_eV": null, "below_conduction_band_eV": null}], "formation_energy_with_fermi_level_at_valence_band_top_eV": {"-1": null, "-2": 2.51}, "formation_energy_with_fermi_level_in_mid_gap_eV": 0.74, "growth_for_these_energies": {"favours_the_defect": "most", "chemical_potentials_from_elements_at_0_K_eV": {"Zn": -1.37}, "in_equilibrium_with": ["solid GeS₂ from the Materials Project", "solid ZnS from the Materials Project", "solid Cu₅Ge₂S₇ (structure by analogy)"]}, "opposite_growth": {"chemical_potentials_from_elements_at_0_K_eV": {"Zn": -1.35}, "in_equilibrium_with": ["elemental Ge", "solid ZnS from the Materials Project", "solid Cu₅Ge₂S₇ (structure by analogy)"], "adds_to_formation_energy_eV": 0.03}}, "structure": {"cell": {"a": 7.414, "b": 6.482, "c": 6.17}, "sites": [["Cu", "4b", 0.2492, 0.17, 0], ["Zn", "2a", 0, 0.3437, 0.4924], ["Ge", "2a", 0, 0.6672, 0.9924], ["S", "2a", 0, 0.341, 0.8723], ["S", "2a", 0, 0.678, 0.3571], ["S", "4b", 0.2441, 0.8379, 0.8686]], "relaxed_in": "r²SCAN", "starting_structure": "a calculated one from the Materials Project"}, "ground_state": {"method": "r²SCAN", "program": "our DFT code", "energy_above_hull_meV_per_atom": 6, "magnetic_order": "none"}, "notes_on_the_results": {"notes": ["Aligned by the mean electrostatic potential, HSE06's valence-band top lies 0.67 eV below r²SCAN's, and its conduction-band bottom 0.17 eV above r²SCAN's, whose gap is 0.93 eV with the supercell's settings. Unless it is said below, a deep level stays put while those edges move, so its depth changes by that edge's shift.", "The level (−1/−2) isn't settled: at a charge of −1, no state was found that holds its hole, but with a calculated band mass of 0.64 free-electron masses that would be bound too tightly for a hydrogen-like model. It isn't known whether the defect can turn positive.", "At a charge of −2, its 4 nearest S (at first 2.32 to 2.36 Å away) move about 0.1 Å inwards.", "These further numbers aren't settled. With a calculated band mass of 0.64 free-electron masses, a hydrogen-like model would bind the hole at a charge of −1 by roughly 0.36 eV, though it doesn't hold for so tight an orbit.", "With the Fermi level at the conduction-band bottom, Cu on Zn's site and a distant vacancy of Cu together cost 0.7 eV less, so there this vacancy may turn into such a pair. Whether a charge more positive than −1 is stable isn't known, since that turns on an energy that this method can't give.", "These numbers aren't settled, and are only for information. With the Fermi level at the valence-band top, the formation energy came out at 2.17 eV or less at a charge of 0 and 2.26 eV or less at −1. A bound isn't a run's energy, but that of the next charge with a weakly bound carrier added.", "With the Fermi level less than 0.52 eV below the conduction-band bottom its energy is below zero, so it would form until it had pushed the Fermi level back.", "The remaining notes are on the crystal's structure and ground state.", "The crystal lies 6 meV per atom above another structure of this formula, one from our own calculations in space group I-4."]}, "run_times": {"this_property": ["Our DFT code, r²SCAN single point (16 atoms, 36 k-points): 16 s on 4 vCPUs (AMD EPYC).", "Our DFT code, HSE06 single point with band energies (16 atoms, 54 k-points, bands at 1 k-point): 2.0 min on 16 vCPUs (AMD EPYC).", "Our DFT code, r²SCAN single point with band energies (16 atoms, 64 k-points, bands at 4 k-points): 22 s on 4 vCPUs (AMD EPYC).", "Our DFT code, r²SCAN DFPT Γ-point phonons, permittivity and Born charges with their ground state (16 atoms, 96 k-points, 294-point k-mesh for the density and further k-points of its own for the field's response): 3.4 min on 16 vCPUs (AMD EPYC).", "pydefect, finite-size charge corrections, 13 runs: 2 to 3 s each on 4 vCPUs, summing to 28 s.", "Its runs, timed or not, include those on the perfect crystal, and any on an element, but not those behind its hull of competing phases."]}}